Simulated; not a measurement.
{"formula": "LaP", "space_group": "Fm-3m", "property": "the band gap in the modified Becke–Johnson potential, a semilocal stand-in for a hybrid", "method": {"name": "the mBJ potential, starting from the crystal as relaxed in r²SCAN+rVV10", "program": "VASP 6.6.1", "run_in": "mBJ", "in_general": "Tran and Blaha's potential (2009) is made for gaps. It is self-consistent on the ground state's structure and magnetic order, without spin–orbit coupling. In our tests against measured gaps, it erred by 0.2 eV without bias for 29 common s–p semiconductors, where r²SCAN was 0.55 too low. mBJ averaged 0.7 too low for wide-gap insulators, 0.4 for empty d shells and 1.3 for copper(I). Open d shells can be far off. VASP gives the potential and its levels, and our own scripts find the band edges.", "caveats": ["The authors of mBJ fitted its two parameters to the measured band gaps of 23 solids, and this crystal may have been among them."]}, "structure": {"cell": {"a": 6.05}, "sites": [["La", "4a", 0, 0, 0], ["P", "4b", 0.5, 0.5, 0.5]], "relaxed_in": "r²SCAN+rVV10", "starting_structure": "a measured one from the Crystallography Open Database"}, "values": {"band_gap_in_mBJ_in_eV": 0.45, "excess_of_the_least_direct_gap_over_the_band_gap_in_mBJ_in_eV": 0.15}, "notes_on_the_results": {"notes": ["Band gap in mBJ, by VASP, on the structure that r²SCAN+rVV10 gave: 0.45 eV, indirect, from Γ to X. The least direct gap is 0.61 eV, at X.", "The potential's strength c, which follows from the cell's mean of |∇ρ|/ρ, is 1.17. Becke and Johnson's own potential has c = 1.", "Band gap in r²SCAN+rVV10 itself, by our DFT code in the ground state: none, or under 0.05 eV, as the valence and conduction bands touch or nearly do. The valence bands' top is at Γ, and the conduction bands' bottom at X."]}, "run_times": {"this_calculation": ["VASP, mBJ ground state and band-edge search (2 atoms, 432 k-points): 36 s on 16 vCPUs (AMD EPYC)."]}}